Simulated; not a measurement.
{"formula": "Ba8PdPt2Au", "space_group": "P2/m", "property": "relaxed structure and formation energy", "method": {"name": "r²SCAN", "program": "our DFT code", "known_error": "On alloys and other crystals with few anions or none in our tests, it missed measured formation enthalpies by 0.05 eV per atom and volumes by 1.5% on average. Its competing phases and elements may have used any of our builds. Put on one zero, their energies agreed within 0.13 meV per atom in nine of ten, but about one magnetic run in fifty ended in another state."}, "notes": ["A learned potential took the relaxation's first steps, and DFT finished it. No distortion of lower symmetry was looked for, except any that an order of spins or orbitals brings, so the crystal may be unstable against one.", "The values with spin–orbit coupling rest on a further run, with no atom moved. All the others leave it out. In our tests on six compounds, our DFT code and VASP differed by 0.01 eV per atom on average in the coupling's effect on the formation energy.", "The hull is built from a list of measured and predicted phases of these elements, in the same method. Most of those were relaxed by a learned potential and then loosely by DFT, which in a few left the potential's cell as it was.", "In our tests the cohesive energies of 22 transition metals missed by 0.4 eV per atom on average, and a compound carries its elements' errors in proportion.", "The states at the Fermi level are averaged over about 0.1 eV.", "A label such as Ba1 counts that element's sites, in the structure's order.", "The formation energy is relative to bcc Ba, fcc Pd (ferromagnetic in r²SCAN, unlike the real metal; the moments lower that metal by about 10 meV per Pd atom), fcc Pt and fcc Au.", "Our list of phases has no other structure of this formula, so none was compared."], "values": {"formation_energy_eV_per_atom": -0.621, "energy_above_hull_meV_per_atom": 0, "cohesive_energy_eV_per_atom": 3.55, "band_gap_eV": 0.0, "states_at_fermi_level_per_eV_per_atom": 0.44, "unenhanced_sommerfeld_coefficient_mJ_per_K2_per_mol_of_atoms": 1.05, "density_g_per_cm3": 5.47, "volume_Å3_per_atom": 45.33, "magnetic_order": "none", "formation_energy_with_spin_orbit_eV_per_atom": -0.595, "band_gap_with_spin_orbit_eV": 0.0, "states_at_fermi_level_with_spin_orbit_per_eV_per_atom": 0.46, "dimensions_of_bonding": 3, "is_polar": false, "nearest_neighbours_Å": {"Ba–Pt": 3.15, "Ba–Pd": 3.18, "Ba–Au": 3.27}, "neighbours": {"Ba1": "2 Pt at 3.18 Å and 1 Pd at 3.25 Å", "Ba2": "2 Pt at 3.15 Å and 1 Au at 3.33 Å", "Ba3": "1 Pt at 3.15 Å, 1 Pd at 3.18 Å and 1 Au at 3.27 Å", "Pd": "6 Ba (4 at 3.18 and 2 at 3.25 Å) [octahedron]", "Pt": "6 Ba (4 at 3.15 and 2 at 3.18 Å) [octahedron, angles 82 to 96°]", "Au": "6 Ba (4 at 3.27 and 2 at 3.33 Å) [octahedron, angles 85 to 95°]"}, "lowest_mixture_of_other_formulas": [{"formula": "Ba3Pt", "space_group": "R-3", "share_of_atoms": 0.333, "formation_energy_eV_per_atom": -0.579, "structure_is_from": "our own calculations"}, {"formula": "Ba2Pd", "space_group": "R3m", "share_of_atoms": 0.25, "formation_energy_eV_per_atom": -0.452, "structure_is_from": "OQMD"}, {"formula": "Ba2Pt", "space_group": "R-3m", "share_of_atoms": 0.25, "formation_energy_eV_per_atom": -0.723, "structure_is_from": "Alexandria"}, {"formula": "BaAu", "space_group": "Pnma", "share_of_atoms": 0.167, "formation_energy_eV_per_atom": -0.789, "structure_is_from": "the Materials Project"}], "energy_above_that_mixture_meV_per_atom": -3}, "structure": {"cell": {"a": 7.567, "b": 9.412, "c": 7.637, "beta": 90.47}, "sites": [["Ba", "2m", 0.2908, 0, 0.6891], ["Ba", "2n", 0.2978, 0.5, 0.6816], ["Ba", "4o", 0.2163, 0.2438, 0.1954], ["Pd", "1a", 0, 0, 0], ["Pt", "2l", 0.5, 0.2482, 0.5], ["Au", "1b", 0, 0.5, 0]], "relaxed_in": "r²SCAN", "before_relaxation": {"source": "a calculated one from the Alexandria database", "space_group": "P2/m", "cell": {"a": 7.535, "b": 9.461, "c": 7.747, "beta": 90.4}, "sites": [["Ba", "2m", 0.2751, 0, 0.6748], ["Ba", "2n", 0.2821, 0.5, 0.6676], ["Ba", "4o", 0.2323, 0.2439, 0.1812], ["Pd", "1a", 0, 0, 0], ["Pt", "2l", 0.5, 0.248, 0.5], ["Au", "1b", 0, 0.5, 0]]}}, "notes_on_the_results": {"notes": ["No lower state came from starting with parallel spins."]}, "run_times": {"relaxation_and_ground_state": ["The learned potential PET-MAD, first guess at the structure, which DFT may not use (12 atoms): 9 s on 4 vCPUs (AMD EPYC).", "Our DFT code, r²SCAN single point, 2 runs (12 atoms): 19 s (72 k-points, light settings) and 45 s (3×3×3 k-mesh, spin-polarised) on 4 vCPUs (AMD EPYC).", "Our DFT code, r²SCAN single point, 2 runs (12 atoms, 72 k-points, spin-polarised, light settings): 14 to 25 s each on 16 vCPUs (AMD EPYC).", "Our DFT code, r²SCAN relaxation, 3 runs (12 atoms): from 22 s (160 k-points, 2 steps) to 40 s (72 k-points, 6 steps) on 16 vCPUs, summing to 96 s.", "Our DFT code, r²SCAN single point with band energies (12 atoms, 90 k-points, bands at 138 k-points): 22 s on 16 vCPUs (AMD EPYC).", "Our DFT code, r²SCAN single point with density of states (12 atoms, 32 k-points, 256-point k-mesh for the density of states): 25 s on 16 vCPUs (AMD EPYC).", "Our DFT code, r²SCAN+SOC single point with density of states (12 atoms, 32 k-points, 256-point k-mesh for the density of states): 94 s on 16 vCPUs (AMD EPYC).", "Together these used 78 vCPU-minutes."]}}